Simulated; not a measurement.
{"formula": "RbMgPuCl6", "space_group": "P-31c", "property": "effective masses", "method": {"name": "r²SCAN+rVV10 without spin–orbit coupling or phonons, as the bare bands' conductivity masses, averaged over each edge's carriers at 300 K", "program": "The DFT code and BoltzTraP2 26.3.1"}, "notes": ["A carrier's mass is the harmonic mean over directions.", "The distance to the next band is the least at one k-point, among the states within 0.1 eV of the edge.", "The masses are averaged over magnetic domains.", "A density-of-states mass is that of one band with both spins which would hold as many carriers.", "The moments are held in their order, which a real crystal may have lost at 300 K. Another order, even of nearly the same energy, can halve or double a heavy mass.", "Values are capped at 50 mₑ. A heavier mass is only rough, and the interpolation's noise can make it far too light.", "In reality an actinide's 5f bands are much changed by spin–orbit coupling and by correlation, which are left out, so the figures for any edge that is made of them are only a rough guide.", "The remaining notes are on the crystal's structure and ground state.", "A partly filled 5f shell has several states in r²SCAN, and a calculation can end in one that is up to 0.1 eV per atom above the lowest, with another gap and another ranking of the magnetic orders.", "r²SCAN puts the filled 5f levels of plutonium too high and the empty ones too low, so the real gap may be much wider than r²SCAN's, as it was by 1.5 to 2 eV in our tests of three dioxides.", "With spin–orbit coupling a gap in r²SCAN+rVV10 is usually too narrow, so it needn't be nearer the real one than the gap without.", "r²SCAN+rVV10 can choose the wrong magnetic order, or give one to a crystal that really has none."], "caution": "Some of these results are doubtful; see the notes after them.", "values": {"electron_mass_mₑ": "over 50", "electron_masses_by_direction_mₑ": {"in the ab plane": 43, "along c": "over 50"}, "electron_density_of_states_mass_mₑ": 13, "effective_density_of_conduction_states_at_300_K_per_cm3": 1.2e+21, "conduction_bottom_at": "M", "distance_to_the_next_conduction_band_of_its_spin_eV": 0.0, "distance_to_the_conduction_bottom_of_the_other_spin_eV": 1.66, "hole_mass_mₑ": "over 50", "hole_masses_by_direction_mₑ": {"in the ab plane": "over 50", "along c": "over 50"}, "hole_density_of_states_mass_mₑ": 24, "effective_density_of_valence_states_at_300_K_per_cm3": 2.9e+21, "valence_top_at": "L", "distance_to_the_next_valence_band_of_its_spin_eV": 0.0, "distance_to_the_valence_top_of_the_other_spin_eV": 2.59}, "structure": {"cell": {"a": 6.862, "c": 13.774}, "sites": [["Rb", "2b", 0, 0, 0], ["Mg", "2c", "1/3", "2/3", 0.25], ["Pu", "2d", "2/3", "1/3", 0.25], ["Cl", "12i", 0.0238, 0.3839, 0.1435]], "relaxed_in": "r²SCAN+rVV10", "starting_structure": "a calculated one from the Alexandria database"}, "ground_state": {"method": "r²SCAN+rVV10", "program": "dft", "energy_above_hull_meV_per_atom": 52, "magnetic_order": "ferromagnetic", "kind_of_order_is_decided_in_this_method": false}, "notes_on_the_results": {"notes": ["Electrons, whose edge lies at M: 43.0 mₑ in the ab plane and 2300 along c, with a harmonic mean of 64. Their density-of-states mass, that of one band with both spins which would hold as many carriers as all their valleys do, is 13.4 mₑ. At the edge's own wavevector, the next band of its spin lies 0.01 eV higher. Among the states within 0.1 eV of the edge, that vertical distance falls to zero. The other spin's edge lies about 1.66 eV higher.", "The valence band comes within 0.02 eV of its top at M too.", "Holes, whose edge lies at L: 1200 mₑ in the ab plane and 4900 along c, with a harmonic mean of 1600. Their band comes within 0.02 eV of that edge at M, where the gap counts as direct. Their density-of-states mass, that of one band with both spins which would hold as many carriers as all their valleys do, is 23.7 mₑ. Two bands of one spin meet at the edge, to within 5 meV. The other spin's edge lies about 2.59 eV lower.", "HSE06 puts the valence top at Γ, so the holes' masses may differ from these.", "The gap of these bands, 1.10 eV, is well under HSE06's, 3.62, so their edges may be other states than the real ones, or have other shapes.", "A check of the slopes at some points suggests that the interpolation makes the holes about 8% too heavy.", "The remaining notes are on the crystal's structure and ground state.", "The ground state's moments on plutonium are the spins alone, without the orbital moments that spin–orbit coupling brings. The real moments on plutonium, and their order, may be quite different, or they may vanish.", "The magnetic order is undecided, since the lowest states are too close to rank with confidence.", "A distortion to a lower symmetry shifts atoms by up to 0.02 Å, which is averaged out in the structure that is given."], "on_the_method": {"known_error": "We have no test on magnets or on bands as narrow as its electrons' and holes', whose masses depend strongly on the functional, and whose real carriers often hop as small polarons."}}, "run_times": {"this_property": ["r²SCAN+rVV10 single point with band energies, 4 runs (18 atoms, 75 k-points, spin-polarised): from 2.4 min (bands at 40 k-points) to 5.2 min (bands at 320 k-points) on 16 vCPUs (Intel Xeon), summing to 14 min.", "BoltzTraP2, band interpolation and Boltzmann transport (18 atoms, 10 bands, 34 irreducible k-points): 3 s on 4 vCPUs (AMD EPYC).", "Together these used 3.7 vCPU-hours."]}}